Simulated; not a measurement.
{"formula": "Tl4HgF4", "space_group": "I4/m", "property": "electric field gradients and quadrupole couplings", "method": {"name": "r²SCAN+rVV10", "program": "dft", "known_error": "These runs use's own PAW data, which differ from the ground state's."}, "notes": ["The gradients are for atoms at rest. Vzz is the tensor's principal value of largest size. A coupling is the size of eQVzz/h, for the isotope's tabulated quadrupole moment Q (Stone, IAEA, INDC(NDS)-0833, 2021).", "Spin–orbit coupling is left out, which can move the gradients at and beside Tl and Hg. In our tests it moved some heavy elements' by next to nothing, and Bi's in Bi₂Se₃ by over half.", "We haven't compared a gradient at Tl and Hg with measurement, so the known error doesn't cover it.", "The remaining notes are on the crystal's structure and ground state.", "Without spin–orbit coupling, the gap in r²SCAN+rVV10 of a halide of Tl or Pb is typically about 10% too narrow.", "With spin–orbit coupling a gap in r²SCAN+rVV10 is usually too narrow, so it needn't be nearer the real one than the gap without."], "caution": "Some of these results are doubtful; see the notes after them.", "structure": {"cell": {"a": 8.8, "c": 5.115}, "sites": [["Tl", "8h", 0.2124, 0.4043, 0], ["Hg", "2a", 0, 0, 0], ["F", "8h", 0.0641, 0.6459, 0]], "relaxed_in": "r²SCAN+rVV10", "starting_structure": "a calculated one from the Alexandria database"}, "values": {"sites": {"Tl": {"Vzz_1e21_V_per_m2": -16.8, "asymmetry": 0.61}, "Hg": {"Vzz_1e21_V_per_m2": 2.09, "asymmetry": 0.0, "Vzz_axis": "along c", "isotope": "201Hg", "quadrupole_coupling_size_MHz": 19.5, "highest_NQR_line_MHz": 9.76}, "F": {"Vzz_1e21_V_per_m2": -2.5, "asymmetry": 0.95}}}, "ground_state": {"method": "r²SCAN+rVV10", "program": "dft", "energy_above_hull_meV_per_atom": 51, "magnetic_order": "none"}, "notes_on_the_results": {"notes": ["Where the asymmetry is near 1, Vzz's sign and axis say little.", "The remaining notes are on the crystal's structure and ground state.", "The crystal's relaxation moved far from the starting structure.", "The crystal's strongest bonds, judged by their lengths, formed chains before its relaxation, and now form a three-dimensional network."]}, "run_times": {"this_property": ["r²SCAN+rVV10 single point with electric field gradients (9 atoms, 180 k-points): 8 s on 4 vCPUs (Intel Xeon)."]}}